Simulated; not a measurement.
{"molecule": "MnBr", "what": "How manganese monobromide ionises, takes up an electron and breaks into ions, in the gas", "formula": "BrMn", "about": "Each species is calculated as one molecule in vacuum, in its lowest form found. Molecules are chosen to fill series, and some have never been made.", "series": ["The ions of MBr, in the gas", "The ions of MnX, in the gas", "The ions of MnBrₙ, in the gas", "The ions of MnBr(CO)ₙ, in the gas", "Ions by the loss of Br from MBr, in the gas", "Ions by the loss of X from MnX, in the gas", "Ions by the loss of Br from MnBrₙ, in the gas", "Ions by the loss of Br from MnBr(CO)ₙ, in the gas"], "method": {"program": "PySCF 2.15.1, with density fitting. Our own code converges most of its orbitals, by direct minimisation, moves the atoms, and does some of its sums in a faster order.", "structures": "Relaxed in ωB97X-D3(BJ) and def2-TZVP (def2-SVP on C and H past 12 atoms), with core potentials beyond Kr, and with diffuse s and p functions for an anion. Differences of its forces gave the harmonic vibrations. Hirshfeld's charges and spins rest on spherical, spin-restricted Hartree–Fock atoms in their ground configurations, with fractional fillings.", "search": "A neutral's shapes, conformers and spins were searched with the learned potential OrbMol-v2, and then with DFT. Each ion was relaxed in its likely spins, first in def2-SVP, from the neutral's structure, from forms that the potential proposed and, with up to 8 atoms, from stretched and bent ones. It's the lowest form that any start reached, even if its bonds changed. Other isomers weren't searched for, and may lie lower.", "energies": "Differences of single points on those structures, with all electrons and scalar relativity (X2C), in x2c-TZVPPall with diffuse s, p and d functions (on H, x2c-TZVPall with a diffuse s). Each electronic state is the lowest found in ωB97X-D3(BJ), and the other methods start from it. Open shells are unrestricted, and so is a singlet where that was found to lower it. The main method is ωB97M-V, whose VV10 term is added after convergence, and B2GP-PLYP is a double hybrid. Each species has the spin that is lowest in ωB97M-V, unless all three other functionals put another lower. PBE0, and r²SCAN more so, tend to spread a hole or an extra electron too widely, which makes such ions too stable. An anion counts only if it holds its electron, in ωB97M-V and at its own structure, since the energy of one that doesn't depends on the basis.", "CCSD(T)": "On BHandHLYP's determinant of the same state, in x2c-QZVPPall with diffuse s to f functions (on H, x2c-TZVPPall with diffuse s and p). The empty orbitals are cut to the natural ones with fillings over about 10⁻⁴, and MP2 adds the rest. The valence is correlated, with the outer core of groups 1 to 12 and the filled d shell of groups 13 and 14. It isn't extrapolated to a complete basis.", "shared_terms": "Every method's value includes the same spin–orbit shift, from two-component X2C with Boettger's screening, in a split-valence basis, with 30% exact and 70% non-collinear Slater exchange, whose spin part is scaled where a transition metal's spin would otherwise change. In tests that scaling itself lowered a state by up to 0.14 eV (2% of an ionisation energy), and which states had it isn't recorded. The shift can also miss much of a degenerate level's lowering, which matters most in small radicals of heavy metals. Adiabatic values and thresholds are for 0 K, with the same unscaled zero-point energies. Vertical ones have none. An affinity is positive where the anion lies below the neutral.", "neutrals_whose_search_was_refined_in_PBE0-D3(BJ)_in_dft": ["MnBr"]}, "checks_against_measurements": ["On 24 measured vertical ionisation energies of transition metals' compounds (d⁰ and d¹⁰ halides and oxides, metallocenes and two carbonyls), ωB97M-V is off by a mean of 0.22 eV (2.3%), which passes the limit of 5% that was set beforehand, as do its trends. It had no case like this one, so this counts as unchecked.", "On 23 measured adiabatic ionisation energies of transition metals' compounds (small oxides, carbonyls, Cp compounds and three monofluorides), ωB97M-V is off by a mean of 0.22 eV (2.9%), which passes the limit of 5% that was set beforehand, as do its trends. It had no case like this one, so this counts as unchecked.", "On 36 measured adiabatic electron affinities of transition metals' compounds (mostly oxides and carbonyls, with only two halides), ωB97M-V is off by a mean of 0.20 eV (9.8%), which passes the limit of 12% that was set beforehand, as do its trends. It had no case like this one, so this counts as unchecked.", "On 14 measured vertical detachment energies (two thirds of them of metal halides' closed-shell anions), ωB97M-V is off by a mean of 0.13 eV (2.7%), but that is too few to judge. It gave no value for 1 more. Its mean signed error is -2.0%, and its largest is 0.22 eV. Its differences between related molecules are 17% off, and 5 of the 5 that are clearly not zero have the right sign. The other methods' mean errors are PBE0-D3(BJ) 11.1% on 14, r²SCAN-D4 15.0% on 14, B2GP-PLYP-D3(BJ) 5.4% on 14, CCSD(T) 1.2% on 14.", "On 16 measured thresholds of dissociative ionisation (of halomethanes, three hydrides and three carbonyls), ωB97M-V is off by a mean of 0.25 eV (2.1%), which passes the limit of 3% that was set beforehand, as do its trends. It had no case like this one, so this counts as unchecked.", "Vertical affinities and the other thresholds have no check of their own."], "check_of_the_search": "120 of these molecules, of up to 25 atoms, were drawn at random and calculated again from other starts, with twice the search. Of 63 main-group ones, 59 kept their ionisation energies and adiabatic affinity within 0.05 eV (about 0.5% of an ionisation energy), and in 1 a value changed by over 0.2 eV or only one search found the ion. Of 57 with a transition metal, 54 kept their ionisation energies and adiabatic affinity within 0.05 eV (about 0.5% of an ionisation energy), and in none a value changed by over 0.2 eV or only one search found the ion.", "check_in_a_second_code": "Psi4 1.11 repeated ωB97M-V's single points for 56 small molecules drawn at random, from its own first guess and with no search for the electronic state. Of 99 adiabatic ionisation energies and affinities, 88 agree within 0.02 eV (about 0.2% of an ionisation energy, or 1% of an affinity), and 9 differ by over 0.1 eV. In 8 of those Psi4's total energies are the higher, as they would be if it stopped in a higher state. The median difference is 0.3 meV. ", "doubts": ["Some of these results are doubtful; see the notes after them."], "ionisation": {"vertical_ionisation_energy": {"eV": {"ωB97M-V": 7.8, "PBE0-D3(BJ)": 7.89, "r²SCAN-D4": 7.97, "B2GP-PLYP-D3(BJ)": 7.85, "CCSD(T)": 7.92}, "agreement": "They agree on its sign, and span 0.17 eV (2% of ωB97M-V's).", "of_which_eV": {"spin–orbit": -0.01}}, "adiabatic_ionisation_energy": {"eV": {"ωB97M-V": 7.66, "PBE0-D3(BJ)": 7.75, "r²SCAN-D4": 7.81, "B2GP-PLYP-D3(BJ)": 7.74, "CCSD(T)": 7.8}, "agreement": "They agree on its sign, and span 0.15 eV (2% of ωB97M-V's).", "of_which_eV": {"zero-point": 0.01, "spin–orbit": -0.01}}, "the_ion's_relaxation_from_the_neutral's_structure_in_ωB97M-V_eV": -0.15, "the_orbital_that_is_emptied_in_ωB97M-V": {"percent_on": {"Mn 4s": 68, "Br 4p": 18, "beyond the free atoms' filled and partly filled shells": 12}, "rms_radius_Å": 1.9, "without_that_electron_it_is_a": "sextet"}}, "attachment": {"vertical_electron_affinity": {"eV": {"ωB97M-V": 1.53, "PBE0-D3(BJ)": 1.2, "r²SCAN-D4": 1.13, "B2GP-PLYP-D3(BJ)": 1.32, "CCSD(T)": 1.41}, "agreement": "They agree on its sign, and span 0.40 eV (26% of ωB97M-V's).", "of_which_eV": {"spin–orbit": 0.0}}, "adiabatic_electron_affinity": {"eV": {"ωB97M-V": 1.62, "PBE0-D3(BJ)": 1.28, "r²SCAN-D4": 1.17, "B2GP-PLYP-D3(BJ)": 1.44, "CCSD(T)": 1.49}, "agreement": "They agree on its sign, and span 0.45 eV (28% of ωB97M-V's).", "of_which_eV": {"zero-point": 0.01, "spin–orbit": 0.0}}, "anion's_vertical_detachment_energy": {"eV": {"ωB97M-V": 1.74, "PBE0-D3(BJ)": 1.4, "r²SCAN-D4": 1.31, "B2GP-PLYP-D3(BJ)": 1.54, "CCSD(T)": 1.62}, "agreement": "They agree on its sign, and span 0.43 eV (25% of ωB97M-V's).", "of_which_eV": {"spin–orbit": 0.0}}, "the_ion's_relaxation_from_the_neutral's_structure_in_ωB97M-V_eV": -0.08, "the_extra_electron's_orbital_in_the_relaxed_anion_in_ωB97M-V": {"percent_on": {"Mn 4s": 79, "Mn 3d": 7, "Br 4p": 6, "beyond the free atoms' filled and partly filled shells": 7}, "rms_radius_Å": 2.2, "without_that_electron_it_is_a": "septet"}}, "breaking": {"a_threshold_is": "The least energy that an electron has to bring, for two parts at rest in their lowest forms. An ion can appear later than that, since no barrier or rate of breaking is calculated, and attachment happens only at the molecule's resonances, which aren't calculated either. A negative threshold means that the step gives out energy. To break a bond into neutrals or an ion pair, an electron usually has to excite the molecule first, which can take several eV more than the energy given. Only the breaks that are listed were calculated, and another, such as one within a ligand or the loss of H2 or HX, may need less.", "breaks": [{"parts": [{"species": "Mn", "name": "manganese atom", "spins": {"Mn": "sextet", "Mn⁺": "septet"}, "in_ωB97M-V_eV": {"adiabatic ionisation energy": 7.56}, "notes": ["The lowest form found of Mn⁻ doesn't hold its electron in ωB97M-V."]}, {"species": "Br", "name": "bromine atom", "spins": {"Br": "doublet", "Br⁺": "triplet", "Br⁻": "singlet"}, "in_ωB97M-V_eV": {"adiabatic ionisation energy": 11.71, "adiabatic electron affinity": 3.23}}], "thresholds": [{"bond dissociation energy at 0 K": "MnBr → Mn + Br", "eV": {"ωB97M-V": 2.67, "PBE0-D3(BJ)": 3.19, "r²SCAN-D4": 3.53, "B2GP-PLYP-D3(BJ)": 2.85, "CCSD(T)": 2.87}, "agreement": "They agree on its sign, and span 0.86 eV (32% of ωB97M-V's).", "of_which_eV": {"zero-point": -0.02, "spin–orbit": -0.15}}, {"dissociative ionisation": "e⁻ + MnBr → Mn⁺ + Br + 2 e⁻", "eV": {"ωB97M-V": 10.23, "PBE0-D3(BJ)": 10.31, "r²SCAN-D4": 10.49, "B2GP-PLYP-D3(BJ)": 10.21, "CCSD(T)": 10.27}, "agreement": "They agree on its sign, and span 0.28 eV (3% of ωB97M-V's).", "of_which_eV": {"zero-point": -0.02, "spin–orbit": -0.15}, "dissociation_energy_of_MnBr⁺_into_these_in_ωB97M-V_eV": 2.56}, {"dissociative ionisation": "e⁻ + MnBr → Mn + Br⁺ + 2 e⁻", "eV": {"ωB97M-V": 14.38, "PBE0-D3(BJ)": 14.94, "r²SCAN-D4": 15.34, "B2GP-PLYP-D3(BJ)": 14.52, "CCSD(T)": 14.55}, "agreement": "They agree on its sign, and span 0.96 eV (7% of ωB97M-V's).", "of_which_eV": {"zero-point": -0.02, "spin–orbit": -0.2}, "dissociation_energy_of_MnBr⁺_into_these_in_ωB97M-V_eV": 6.71}, {"dissociative attachment": "e⁻ + MnBr → Mn + Br⁻", "eV": {"ωB97M-V": -0.56, "PBE0-D3(BJ)": -0.07, "r²SCAN-D4": 0.2, "B2GP-PLYP-D3(BJ)": -0.38, "CCSD(T)": -0.39}, "agreement": "They disagree on its sign, and span 0.76 eV (136% of ωB97M-V's).", "of_which_eV": {"zero-point": -0.02, "spin–orbit": 0.0}, "dissociation_energy_of_MnBr⁻_into_these_in_ωB97M-V_eV": 1.05}, {"ion pair": "e⁻ + MnBr → Mn⁺ + Br⁻ + e⁻", "eV": {"ωB97M-V": 7.0, "PBE0-D3(BJ)": 7.05, "r²SCAN-D4": 7.16, "B2GP-PLYP-D3(BJ)": 6.98, "CCSD(T)": 7.01}, "agreement": "They agree on its sign, and span 0.18 eV (3% of ωB97M-V's).", "of_which_eV": {"zero-point": -0.02, "spin–orbit": 0.0}}]}], "notes": ["In ωB97M-V the lowest dissociative ionisation here is e⁻ + MnBr → Mn⁺ + Br + 2 e⁻, at 10.23 eV. It's the lowest in the other methods too."]}, "structures": [{"species": "MnBr", "spin": "septet", "⟨S²⟩_in_ωB97M-V": 12.0, "spins_relaxed": ["quintet", "septet"], "electronic_energies_of_other_low_spins_over_this_one_eV": {"quintet": {"ωB97M-V": 0.22, "PBE0-D3(BJ)": 0.66, "r²SCAN-D4": 0.81, "B2GP-PLYP-D3(BJ)": 0.52, "note": "This is a mixture of spins (⟨S²⟩ is 6.77 in ωB97M-V), so the pure quintet's gap may differ much."}}, "in_ωB97X-D3(BJ)": {"parts": [{"part": "Mn", "count": 1, "Hirshfeld_charge_e": 0.33, "Hirshfeld_spin": 5.81}, {"part": "Br", "count": 1, "distances_Å": {"Mn–Br": 2.385}, "Hirshfeld_charge_e": -0.33, "Hirshfeld_spin": 0.19}], "zero_point_energy_eV": 0.018, "harmonic_wavenumbers_cm⁻¹": "288", "atoms_Å": "Mn 0.000 0.000 0.000; Br -0.067 0.921 2.199"}}, {"species": "MnBr⁺", "spin": "sextet", "⟨S²⟩_in_ωB97M-V": 8.76, "spins_relaxed": ["doublet", "quartet", "sextet", "octet"], "starts_relaxed": {"by DFT": 7}, "in_ωB97X-D3(BJ)": {"parts": [{"part": "Mn", "count": 1, "Hirshfeld_charge_e": 1.01, "Hirshfeld_spin": 4.79}, {"part": "Br", "count": 1, "distances_Å": {"Mn–Br": 2.235}, "Hirshfeld_charge_e": -0.01, "Hirshfeld_spin": 0.21}], "zero_point_energy_eV": 0.023, "harmonic_wavenumbers_cm⁻¹": "371", "atoms_Å": "Mn 0.000 0.000 0.000; Br -0.089 0.894 2.047"}}, {"species": "MnBr⁻", "spin": "sextet", "⟨S²⟩_in_ωB97M-V": 8.77, "spins_relaxed": ["doublet", "quartet", "sextet", "octet"], "starts_relaxed": {"by DFT": 7}, "in_ωB97X-D3(BJ)": {"parts": [{"part": "Mn", "count": 1, "Hirshfeld_charge_e": -0.46, "Hirshfeld_spin": 4.93}, {"part": "Br", "count": 1, "distances_Å": {"Mn–Br": 2.568}, "Hirshfeld_charge_e": -0.54, "Hirshfeld_spin": 0.07}], "zero_point_energy_eV": 0.009, "harmonic_wavenumbers_cm⁻¹": "144", "atoms_Å": "Mn 0.000 0.000 0.000; Br -0.040 0.989 2.370"}}], "notes_on_the_results": {"doubts": ["The spin–orbit shift, which is only rough for a transition metal's ions, is 0.20 eV for e⁻ + MnBr → Mn + Br⁺ + 2 e⁻ (and over 0.1 eV for 2 more thresholds)."]}, "run_times": ["ωB97X-D3(BJ) relaxations of a neutral species, with its vibrations, and its single points in four functionals and with spin–orbit coupling, and its ions at that structure, its Hartree–Fock orbitals and its dipole in small fields, in PySCF, 3 runs (1 to 2 atoms): 18 to 198 s each on 4 vCPUs (AMD EPYC).", "CCSD(T) in a quadruple-zeta basis, in PySCF, 3 runs (2 atoms): 55 to 204 s each on 8 vCPUs (AMD EPYC).", "ωB97X-D3(BJ) relaxations of a cation, with its vibrations, and its single points in four functionals and with spin–orbit coupling, in PySCF, 3 runs (1 to 2 atoms): 17 to 114 s each on 4 vCPUs (AMD EPYC).", "ωB97X-D3(BJ) relaxations of an anion, with its vibrations, and its single points in four functionals and with spin–orbit coupling, in PySCF, 2 runs (1 to 2 atoms): 22 to 178 s each on 4 vCPUs (AMD EPYC).", "CCSD(T) in a quadruple-zeta basis, in PySCF, 5 runs (1 atoms): 13 to 21 s each on 4 vCPUs (AMD EPYC).", "ωB97X-D3(BJ) relaxations of an anion, in PySCF (1 atoms): 44 s on 4 vCPUs (AMD EPYC)."]}